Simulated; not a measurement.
{"formula": "La4FeSn", "space_group": "Immm", "property": "plasma frequency and Fermi velocity", "method": {"name": "r²SCAN", "program": "The DFT code and BoltzTraP2 26.3.1", "known_error": "In our tests on 28 metals, its plasma frequencies missed the measured ones by 13% in the median and were mostly too high, most of all in the magnets Fe and FeSn, at 1.7 and 2.6 times the measured."}, "notes": ["BoltzTraP2 interpolated the bands from 3349 irreducible k-points. The sums over the Fermi surface are at 300 K, without spin–orbit coupling. The plasma frequency is Drude's, unscreened. All electrons are taken to have one mean free path λ, which isn't calculated. Correlations that make electrons heavier are left out.", "These are the figures of the magnetic order that is given, and can change much with that order.", "The remaining notes are on the crystal's structure and ground state.", "r²SCAN puts the magnetic metals Cr, Fe and Co too low in energy beside many of their compounds, so one that has been made can seem unstable, most of all where that element is among its competing phases.", "r²SCAN can give a metal moments that are too large, or that the real one lacks, and can choose the wrong order."], "caution": "The crystal's structure or ground state is in some doubt; see the notes after the results.", "structure": {"cell": {"a": 6.189, "b": 7.351, "c": 16.01}, "sites": [["La", "4g", 0, 0.2776, 0], ["La", "4i", 0, 0, 0.1921], ["La", "8l", 0, 0.2366, 0.3799], ["Fe", "4e", 0.3112, 0, 0], ["Sn", "4j", 0.5, 0, 0.3054]], "relaxed_in": "r²SCAN", "starting_structure": "a calculated one from the Alexandria database"}, "values": {"plasma_frequency_eV": 1.89, "rms_fermi_velocity_1e5_m_per_s": 2.25, "resistivity_times_mean_free_path_1e-16_ohm_m2": 33.1, "lowest_plasma_frequency_eV": 1.82, "highest_plasma_frequency_eV": 2.0, "resistivity_times_mean_free_path_along_best_axis_1e-16_ohm_m2": 29.6, "resistivity_times_mean_free_path_along_worst_axis_1e-16_ohm_m2": 35.7, "spin_polarisation_of_current_percent": 19}, "ground_state": {"method": "r²SCAN", "program": "dft", "energy_above_hull_meV_per_atom": 89, "magnetic_order": "ferromagnetic", "kind_of_order_is_decided_in_this_method": false}, "notes_on_the_results": {"notes": ["The plasma frequency is 2.00 eV along b, 1.86 along a and 1.82 along c, with a root mean square of 1.89.", "The resistivity times λ is 29.6 × 10⁻¹⁶ Ω m² along b, 34.8 along c and 35.7 along a, with a harmonic mean of 33.1.", "The mean plasma frequency is 1.46 eV for the majority spin and 1.20 eV for the minority spin, which add in squares. In these sums the two spins have 0.54 and 0.28 states per eV and atom, with root-mean-square velocities of 2.14 and 2.44 × 10⁵ m/s. With one relaxation time, the current's spin polarisation is 19%, in favour of the majority spin.", "The remaining notes are on the crystal's structure and ground state.", "The crystal's relaxation moved far from the starting structure.", "The crystal's relaxation began in space group C2/m with 12 atoms in the primitive cell, and ended within 0.03 Å of the higher symmetry of space group Immm.", "The magnetic order is undecided, since the lowest states are too close to rank with confidence."]}, "run_times": {"this_property": ["r²SCAN single point with band energies, 15 runs (12 atoms, 243 k-points, spin-polarised): from 52 s (bands at 164 k-points) to 1.8 min (bands at 558 k-points) on 16 vCPUs (AMD EPYC), summing to 22 min.", "BoltzTraP2, band interpolation and Boltzmann transport, 4 runs (12 atoms): from 4 s (19 bands, 59 irreducible k-points) to 10 s (18 bands, 1,132 irreducible k-points) on 4 vCPUs (AMD EPYC), summing to 22 s.", "BoltzTraP2, band interpolation and Boltzmann transport (12 atoms, 20 bands, 3,349 irreducible k-points): 32 s on 32 vCPUs (Intel Xeon).", "Together these used 6.2 vCPU-hours."]}}